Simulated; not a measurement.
{"what": "The least recoil energy that knocks TiCl off a surface, as in sputtering and in the ion step of plasma atomic layer etching", "surface": "chlorinated rutile TiO₂(110), with 2.6 terminal Cl and 2.6 bridging Cl per nm²", "kick": "It's given to the group TiCl, led by its Ti, along the outward normal. All its atoms get the same velocity, whereas a real collision usually hits one. Of a recoil of the Ti alone, only 57% would be the motion of the group as a whole, so its threshold could be quite different.", "series": "Other records change the material, its ending, the modifier, its coverage, the kicked atoms or the angle.", "method": "Born–Oppenheimer molecular dynamics in plane-wave PAW DFT, with r²SCAN in VASP, a cutoff of 400 eV and no dipole correction. It has Γ alone, Gaussian smearing of 0.08 eV, whose free energy it follows, and the PAW files Cl, H, O and Ti_pv.", "search": "The kicked atoms are given one common velocity, and the rest start still, at 0 K. Velocity Verlet moves them on VASP's forces, with no thermostat and a time step that keeps each move under about 0.1 Å. As bonds stretch, the electrons are solved again from spin-polarised starts, and a lower state is taken. A trial near the threshold then goes back to about where that state became the lower. The energy that it still gains is added to the outward motion of the kicked atoms and their ligands. A trial ends once the leading atom has turned back, or has come clear, with whatever it carries, by 2.5 Å more than the covalent radii's sum and at least 4 Å, or by 0.8 Å less once it's over the whole slab and pulled by under 0.2 eV/Å. One that does neither in 1.6 ps or 700 steps, or that nears the slab's next image, counts as not leaving. One that is clear counts as leaving if it has energy to spare. That is its kinetic energy along the normal, less the binding that remains and the numerical drift of the total energy, of which a hot molecule, or one with atoms that weren't kicked, is charged only its rise's share. The binding comes from the slab and the fragment calculated apart, each neutral and as it stands. Kicks are tried until one that takes it off and one that doesn't lie within 6%. That assumes that a stronger kick never does less, which can fail where the atom runs into others or can take them with it. Where that seemed likely, a weaker kick was tried too.", "limits": "This is one site and one direction, and counts only the first flight. What leaves is taken to be neutral, and the electrons stay in their lowest state that was found. Their total spin is free to change, which a real flight may be too quick for, and would then cost more. There are no vibrations, which would spread the threshold, and no spin–orbit coupling, which would lower it for a heavy open-shell atom. It isn't the ion energy at which sputtering begins, since an ion passes on only part of its energy, and that has to be turned outwards.", "check_against_measurements": "Three thresholds in r²SCAN were checked against electron-beam damage. A threshold's largest part is the energy to free an atom, which was checked by 24 elements' cohesive energies, without zero-point or spin–orbit terms. In r²SCAN those are a mean of 0.36 eV (6%) off, and the differences between elements 0.51 eV (25%), of which 94% have the right sign. The three thresholds meet the marks that were set beforehand, and those differences miss theirs, of 20%. Neither check has a surface of this sort, so it's unchecked.", "slab": "Ti₃₆Cl₆H₁₂O₇₅, over 115 Å². The slab was cut from the bulk crystal, with 3 trilayers, of which the lowest is held. Some of the top layer's O were each exchanged for two Cl, at places that were sought with the learned potential PET-MAD and ranked in r²SCAN+rVV10. Its back has split water, which stands in for the crystal below. Binding on this face swings with the number of layers. On the bare slab, split water is bound about 0.1 eV (8%) more strongly than the mean for six and seven layers, and NH₃ within 2% of it. The slab's lowest empty level lies in its lower half, about 0.2 eV inside the upper half's gap. Its Cl are crowded, as close as about 3 Å, so taking one off also releases strain. Its lattice is r²SCAN+rVV10's, from our DFT code. Its free atoms were relaxed in r²SCAN in VASP, to a largest force of 0.03 eV/Å.", "threshold_in_r²SCAN": {"eV": 22.7, "between_eV": [22.12, 23.34], "found": "as the middle of those two kicks, to within 2.7%", "the_Ti_leaves_just_above_it_as": "TiCl", "ratio_to_the_frozen_removal_energy": 1.38}, "the_kicked_atoms": {"about": "In r²SCAN, before the kick. Bonds are judged by distance, up to 1.25 times the covalent radii's sum, but none is counted between a compound's cations, and only one for an H on a non-metal. Bader's charges scatter by about 0.1 e between like atoms.", "kicked_mass_Da": 83.3, "depth_of_the_Ti_under_the_highest_atom_Å": 2.21, "bonds_to_the_rest_Å": {"Ti–O": [1.95, 1.96, 1.97, 1.98, 2.28]}, "bonds_within_the_group_Å": {"Ti–Cl": [2.21]}, "Bader_charges_e": {"the_kicked_Ti": 2.22, "the_whole_group": 1.73, "mean_of_the_atoms_that_hold_it": {"O": -1.15}}, "the_slab's_gap_on_these_k_points_eV": 2.15}, "frozen_removal_energy": {"about": "The energy to take the kicked atoms far away with every atom frozen, theirs and the slab's, as single points on the r²SCAN structure. The slab and the free atoms are each neutral, and each the lowest that a few starting spins led to. The other methods start from r²SCAN's electronic states, and only rVV10 has long-range dispersion. Nothing relaxes, so it's more than a desorption energy.", "eV": {"r²SCAN": 16.45, "r²SCAN+rVV10": 16.85, "PBEsol": 16.45, "RPBE": 14.57, "HSE06": 16.32}, "the_methods": "agree that it costs energy", "spread_eV": 2.28, "spread_%_of_r²SCAN's": 13.9, "moments_in_r²SCAN_μB": {"free TiCl": 3, "the slab that is left": 2.99}}, "trials_in_r²SCAN": [{"kick_eV": 22.12, "outcome": "the Ti turned back", "after_fs": 191, "steps_calculated": 86, "highest_rise_of_the_group's_centre_Å": 4.49, "gained_by_changes_of_spin_state_eV": 0.03, "drift_of_the_total_energy_%_of_the_kick": 0.3}, {"kick_eV": 23.34, "outcome": "TiCl leaves", "after_fs": 163, "steps_calculated": 81, "highest_rise_of_the_group's_centre_Å": 5.61, "kinetic_energy_along_the_normal_eV": 1.62, "binding_that_remains_eV": 1.32, "spare_eV": 0.27, "gained_by_changes_of_spin_state_eV": 0.1, "drift_of_the_total_energy_%_of_the_kick": 0.2}], "the_slowest_flight_that_left": {"about": "In r²SCAN, after the kick of 23.34 eV. The rise, the kinetic energy and the pull are along the normal, for the centre of mass of the kicked atoms with any ligands that hung on them, less any that have broken away. Their moment is that within the PAW spheres, which hold only part of it.", "columns": ["fs", "rise_Å", "kinetic_energy_eV", "the_cell's_potential_energy_eV", "pull_back_eV_per_Å", "moment_μB"], "rows": [[7.38, 0.54, 22.13, 1.13, 4.56, 0.0], [14.93, 1.06, 18.79, 3.76, 7.96, 0.0], [22.81, 1.55, 14.55, 6.88, 9.1, 0.0], [31.3, 2.01, 11.03, 9.61, 6.44, 1.04], [42.47, 2.52, 7.72, 12.17, 5.97, 1.21], [56.11, 3.05, 5.2, 14.87, 3.88, 1.52], [71.56, 3.54, 3.72, 17.15, 2.25, 1.72], [88.51, 4.0, 2.86, 17.04, 1.61, 1.8], [110.74, 4.54, 2.22, 17.26, 0.91, 1.61], [132.77, 5.02, 1.89, 17.01, 0.57, 1.66], [159.53, 5.55, 1.64, 17.92, 0.39, 1.91]], "hardest_pull_eV_per_Å": 9.31, "at_a_rise_of_Å": 1.7, "as_TiCl_comes_clear": {"angle_from_the_normal_deg": 16, "kinetic_energy_of_its_sideways_motion_eV": 0.14, "kinetic_energy_of_its_rotation_and_vibration_eV": 0.06, "kinetic_energy_of_the_slab_eV": 3.68, "largest_move_of_an_atom_of_the_slab_Å": 1.06}}, "tests_of_the_method": {"The frozen removal energy in r²SCAN on a shifted 2×2 mesh": {"eV": 16.55, "difference_eV": 0.09, "difference_%": 0.6}}, "structure": {"about": "In Å, with atoms counted from 0.", "cell": [[10.972, 0.0, 0.0], [3.312, 10.46, 0.0], [0.0, 0.0, 25.3]], "symbols": ["O", "O", "O", "O", "O", "O", "H", "H", "H", "H", "H", "H", "H", "H", "H", "H", "H", "H", "O", "O", "O", "O", "O", "O", "Ti", "Ti", "Ti", "Ti", "Ti", "Ti", "Ti", "Ti", "Ti", "Ti", "Ti", "Ti", "O", "O", "O", "O", "O", "O", "O", "O", "O", "O", "O", "O", "O", "O", "O", "O", "O", "O", "O", "O", "O", "O", "O", "O", "Ti", "Ti", "Ti", "Ti", "Ti", "Ti", "Ti", "Ti", "Ti", "Ti", "Ti", "Ti", "O", "O", "O", "O", "O", "O", "O", "O", "O", "O", "O", "O", "O", "O", "O", "O", "O", "O", "O", "O", "O", "O", "O", "O", "Ti", "Ti", "Ti", "Ti", "Ti", "Ti", "Ti", "Ti", "Ti", "Ti", "Ti", "Ti", "O", "O", "O", "O", "O", "O", "O", "O", "O", "O", "O", "O", "O", "Cl", "O", "O", "Cl", "Cl", "Cl", "Cl", "Cl"], "positions": [[9.626, 6.812, 2.391], [3.415, 10.298, 2.391], [4.865, 3.325, 2.391], [2.484, 1.582, 2.391], [7.245, 5.068, 2.391], [12.007, 8.555, 2.391], [0.694, 0.504, 2.0], [5.455, 3.991, 2.0], [10.216, 7.477, 2.0], [3.074, 2.247, 2.0], [7.836, 5.734, 2.0], [12.597, 9.221, 2.0], [7.132, 10.228, 2.433], [8.581, 3.255, 2.433], [2.371, 6.741, 2.433], [10.962, 4.998, 2.433], [4.751, 8.485, 2.433], [6.2, 1.511, 2.433], [7.608, 9.588, 3.001], [9.057, 2.615, 3.001], [2.846, 6.102, 3.001], [11.438, 4.358, 3.001], [5.227, 7.845, 3.001], [6.676, 0.872, 3.001], [0.0, 0.0, 4.27], [4.761, 3.487, 4.27], [9.523, 6.973, 4.27], [2.381, 1.743, 4.27], [7.142, 5.23, 4.27], [11.903, 8.717, 4.27], [10.247, 3.487, 4.27], [4.037, 6.974, 4.27], [5.486, 0.0, 4.27], [6.417, 8.717, 4.27], [7.867, 1.743, 4.27], [1.656, 5.23, 4.27], [11.413, 1.895, 4.27], [5.202, 5.382, 4.27], [9.964, 8.869, 4.27], [2.822, 3.639, 4.27], [7.583, 7.125, 4.27], [9.032, 0.152, 4.27], [4.321, 1.591, 4.27], [9.082, 5.078, 4.27], [2.871, 8.565, 4.27], [5.252, 10.308, 4.27], [6.701, 3.335, 4.27], [11.463, 6.821, 4.27], [7.608, 9.588, 5.538], [9.057, 2.615, 5.538], [2.846, 6.102, 5.538], [11.438, 4.358, 5.538], [5.227, 7.845, 5.538], [6.676, 0.872, 5.538], [0.037, 0.007, 6.277], [4.76, 3.455, 6.31], [9.544, 6.97, 6.293], [2.417, 1.747, 6.315], [7.16, 5.219, 6.287], [11.907, 8.702, 6.282], [7.609, 9.595, 7.537], [9.072, 2.627, 7.554], [2.869, 6.096, 7.565], [11.47, 4.344, 7.608], [5.238, 7.833, 7.67], [6.703, 0.842, 7.568], [1.295, 0.929, 7.512], [5.915, 4.305, 7.463], [10.671, 7.771, 7.604], [3.605, 2.62, 7.757], [8.358, 6.117, 7.507], [13.114, 9.579, 7.374], [4.766, 1.011, 7.586], [9.505, 4.491, 7.552], [3.297, 7.994, 7.543], [5.684, 9.732, 7.557], [7.138, 2.75, 7.557], [11.899, 6.248, 7.549], [10.999, 2.451, 7.555], [4.805, 5.948, 7.545], [9.565, 9.435, 7.554], [2.42, 4.202, 7.563], [7.179, 7.688, 7.551], [8.631, 0.71, 7.536], [14.27, 10.436, 8.798], [4.804, 3.505, 8.871], [9.535, 6.96, 8.833], [2.384, 1.718, 8.88], [7.171, 5.213, 8.798], [11.928, 8.731, 8.816], [7.608, 9.567, 9.526], [9.062, 2.588, 9.584], [2.859, 6.111, 9.523], [11.455, 4.364, 9.523], [5.22, 7.842, 9.57], [6.72, 0.869, 9.594], [3.331, 10.447, 10.576], [4.776, 3.529, 11.076], [9.548, 6.964, 11.117], [2.381, 1.718, 11.083], [7.172, 5.219, 10.578], [11.885, 8.739, 10.61], [10.393, 3.569, 10.892], [3.935, 6.906, 10.862], [8.687, 10.411, 10.903], [6.479, 8.724, 10.845], [7.886, 1.755, 10.721], [1.69, 5.233, 10.981], [11.403, 1.856, 10.86], [5.27, 5.404, 10.845], [9.991, 8.864, 10.876], [2.848, 3.596, 10.902], [7.584, 7.082, 10.881], [9.056, 0.137, 10.943], [4.346, 1.606, 10.914], [9.084, 5.079, 10.884], [2.851, 8.587, 10.942], [5.214, 10.268, 10.858], [6.749, 3.345, 10.893], [11.482, 6.874, 10.918], [7.586, 9.565, 12.032], [9.109, 2.652, 12.684], [2.871, 6.082, 12.065], [11.474, 4.37, 12.069], [5.243, 7.827, 12.707], [6.675, 0.78, 12.687], [2.253, 1.603, 13.291], [4.877, 3.686, 13.286], [9.501, 6.987, 13.329]], "held_atoms": [0, 1, 2, 3, 4, 5, 6, 7, 8, 9, 10, 11, 12, 13, 14, 15, 16, 17, 18, 19, 20, 21, 22, 23, 24, 25, 26, 27, 28, 29, 30, 31, 32, 33, 34, 35, 36, 37, 38, 39, 40, 41, 42, 43, 44, 45, 46, 47, 48, 49, 50, 51, 52, 53], "kicked_atoms": [98, 128], "direction_of_the_kick": [0, 0, 1], "moves_of_over_0.2_Å_by_the_end_of_the_trial_at_23.34_eV": {"Ti 63": [-0.03, 0.04, 0.2], "Ti 64": [-0.02, 0.03, 0.27], "Ti 68": [0.07, 0.11, 0.51], "O 73": [-0.04, -0.02, 0.23], "O 77": [-0.04, 0.02, 0.24], "O 80": [-0.05, -0.04, 0.29], "O 82": [-0.04, -0.02, 0.31], "O 85": [-0.12, -0.09, 0.14], "O 86": [-0.05, -0.04, 0.19], "O 89": [0.05, 0.09, 0.32], "O 90": [-0.17, 0.05, 0.27], "O 91": [0.0, -0.17, 0.12], "O 92": [-0.16, 0.05, 0.22], "O 93": [0.14, -0.09, 0.18], "O 94": [-0.05, -0.02, 0.25], "Ti 97": [0.01, -0.15, -0.18], "Ti 98": [0.84, -0.01, 5.44], "Ti 101": [-0.03, 0.15, 0.39], "Ti 102": [-0.03, 0.06, 0.2], "Ti 104": [-0.11, -0.03, 0.2], "Ti 105": [-0.07, -0.13, 0.36], "Ti 107": [0.12, -0.07, 0.19], "O 109": [-0.12, -0.14, 0.1], "O 110": [0.25, 0.7, 0.37], "O 112": [-0.31, -0.13, 0.27], "O 113": [0.13, 0.11, 0.49], "O 115": [-0.31, -0.47, 0.25], "O 118": [-0.13, -0.17, 0.06], "O 119": [0.19, 0.28, 1.01], "O 120": [0.0, -0.01, 0.29], "Cl 121": [0.29, -0.15, 0.38], "O 122": [0.19, -0.13, 0.23], "O 123": [-0.01, 0.0, 0.21], "Cl 124": [-0.3, 0.4, 0.23], "Cl 125": [-0.41, 0.42, 0.43], "Cl 127": [0.12, -0.09, 0.16], "Cl 128": [0.09, -0.12, 5.84]}}, "run_times": ["r²SCAN relaxation in VASP (129 atoms): 943 s on 32 vCPUs (AMD EPYC).", "single point in VASP (r²SCAN), 5 runs (127 to 129 atoms): 117 to 2,864 s each on 32 vCPUs (AMD EPYC, Intel Xeon).", "single points of a free atom or molecule in VASP, in several spin states (r²SCAN), 2 runs (2 atoms): 151 to 186 s each on 16 vCPUs (AMD EPYC).", "a leg of a r²SCAN trajectory in VASP, 12 runs (129 atoms): 3,827 to 8,194 s each on 32 vCPUs (AMD EPYC, Intel Xeon).", "single points in VASP (r²SCAN, r²SCAN+rVV10, PBEsol, RPBE), 2 runs (127 to 129 atoms): 208 to 576 s each on 32 vCPUs (AMD EPYC).", "single points of a free atom or molecule in VASP, in several spin states (r²SCAN, r²SCAN+rVV10, PBEsol, RPBE) (2 atoms): 511 s on 16 vCPUs (AMD EPYC).", "r²SCAN single point in VASP, with Bader's charges by critic2 (129 atoms): 207 s on 32 vCPUs (AMD EPYC).", "single points in VASP (r²SCAN, HSE06), 2 runs (127 to 129 atoms): 1,252 to 5,615 s each on 32 vCPUs (AMD EPYC, Intel Xeon).", "single points of a free atom or molecule in VASP, in several spin states (r²SCAN, HSE06) (2 atoms): 275 s on 16 vCPUs (AMD EPYC)."]}